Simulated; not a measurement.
{"material": "amorphous SiO₂/largely crystalline HfO₂ with an oxide layer of 75% Eu and 25% Ga", "family": "dipole layers between amorphous silica and largely crystalline hafnia", "design": {"dopant": "Ga", "codopant": "Eu", "share": 75}, "added_cations_1e14_per_cm2": {"Eu": 5.44, "Ga": 1.81}, "method": "Learned potentials made this structure. NEP89 quenched the two films, and PET-MAD relaxed them, and then, with every mass set to 25 u, melted the middle of the stack at 5000 K, held it at 3200 K for 4.5 ps, cooled it to 1400 K in 9 ps and then to 100 K, and relaxed it. r²SCAN in VASP at 420 eV (PAW, Γ point, dipole correction) then relaxed it for up to 12 steps, towards 0.12 eV/Å. Atoms tagged 0 stayed where the potentials put them, and those tagged 2 moved as one body. A threshold shift is the vacuum step of a blank, which is the same stack with a layer of HfO₂, less this stack's. The learned potential is poor for open 4f shells, so it melted Y in place of Eu, and only the DFT relaxation tells the two apart. There Eu is trivalent, with its 4f electrons held in the core, so their levels are left out of the gap. Our DFT code has no PAW file of Eu, Gd or Yb with 4f in the core, so VASP calculated these cells. The undoped ones are our DFT code's.", "check_against_measurements": "This method missed its check: for six elements, differences between mean shifts were 0.32 V off, where 0.25 was allowed and predicting no change gives 0.44. That supports a large change's direction, and not its size. The other quantities are unchecked. No measured shift was compared for Eu. No measured shift was compared for Ga.", "limits": "There is no silicon channel, gate metal or fixed charge, and the layer was put at the interface by hand. The potentials have no explicit long-range electrostatics. PET-MAD's energies favour large dipoles more than r²SCAN's do, so it probably exaggerates differences between layers. The slab's free faces can set its gap. The melt's height is fixed by an assumed volume for each oxide, which the added thickness mostly repeats.", "note": "This is one small glass. Its step scatters from glass to glass by 0.6 to 1.2 V, depending on the layer, so only the mean of many is a prediction. A state's shares are of its weight inside VASP's PAW spheres, and another division would give other shares.", "zero_of_the_shifts": "The blank only adds HfO₂ to HfO₂, which should shift nothing, yet its vacuum step lies 0.26 ± 0.05 V from that of the stack with no layer, for an unknown cause. So the zero of these shifts is unsure by about that much, and those from the blank were mostly more negative than the measured ones.", "threshold_shift_of_all_cells_V": {"mean": -0.338, "standard_error": 0.074, "cells": 128, "mean_from_the_stack_with_no_layer": -0.073}, "r2SCAN": {"vacuum_step_hafnia_less_silica_eV": -1.757, "slab_gap_eV": 4.236, "highest_filled_state_shares": {"Si": 0.0, "O": 0.92, "Hf": 0.01, "Eu": 0.06, "Ga": 0.0}, "lowest_empty_state_shares": {"Si": 0.0, "O": 0.16, "Hf": 0.78, "Eu": 0.03, "Ga": 0.03}, "threshold_shift_V": 0.152, "largest_force_left_eV_per_angstrom": 0.087, "dopants": {"Eu": {"effective_coordination_number": 4.59, "oxygen_bond_angstrom": 2.285, "share_of_its_oxygens_on_Si": 0.64, "share_of_its_oxygens_on_Hf": 0.32}, "Ga": {"effective_coordination_number": 3.88, "oxygen_bond_angstrom": 1.9, "share_of_its_oxygens_on_Si": 0.67, "share_of_its_oxygens_on_Hf": 0.33}}, "Si_O_Si_bridges": 40, "oxygens_on_one_Si": 16, "O_O_bonds": 0}, "structure_from_the_learned_potentials": {"cell_angstrom": [10.5, 10.5, 29.0], "elements": "Si Si O O Si O O Si O Si Si Si O O O O Si Si O O O O Si O O O O O Si O Si O O O O O Si O Si O Si O O O O O O O O O Si O Si Si Si Si O Si O O O O O Si Si O O O O O O Si O Hf O Hf O O O O O O O O O Hf O Hf Hf O O O O O O Hf Hf O Hf Hf O O O O O O Hf Hf O Hf Hf Hf O O Hf O Hf O O Hf O Hf O O Hf Hf O Hf O O O O O O Hf O O O O Hf O Hf O O O O O Eu O Eu Ga O O Eu O Eu O O O Eu O Eu Ga O", "tags": "01100001000110100010110101011010010101101011100000010111000111101101010122212111112121121221121211112112222111212221222222221211222111221122111111111111111111111111", "positions_angstrom": [[4.136, 7.156, 6.258], [7.187, 9.256, 12.785], [7.392, 1.921, 10.507], [8.192, 3.64, 8.576], [0.783, 10.255, 5.91], [3.46, 0.611, 8.942], [5.888, 6.121, 8.477], [4.183, 8.664, 11.681], [10.328, 5.417, 7.855], [1.398, 2.364, 6.404], [1.23, 7.497, 5.829], [8.249, 6.516, 13.385], [7.81, 8.047, 13.854], [1.045, 3.868, 5.98], [1.65, 3.758, 9.593], [9.166, 0.664, 8.775], [3.33, 0.616, 7.335], [4.938, 7.411, 8.873], [8.246, 3.845, 12.042], [4.761, 0.127, 6.795], [6.088, 2.589, 12.853], [0.129, 8.346, 11.9], [5.347, 4.935, 7.454], [3.487, 10.243, 11.426], [4.253, 4.158, 8.364], [7.175, 5.599, 18.203], [7.31, 9.97, 7.011], [1.371, 6.353, 9.721], [9.276, 7.973, 11.1], [4.71, 5.647, 6.139], [8.59, 2.188, 9.47], [0.608, 2.029, 7.784], [0.932, 1.259, 5.274], [1.574, 1.259, 10.441], [3.703, 7.352, 7.817], [5.94, 4.054, 10.587], [5.804, 9.42, 7.079], [3.98, 2.42, 10.618], [2.124, 8.981, 15.951], [8.168, 1.87, 6.63], [0.844, 2.383, 9.434], [9.794, 10.191, 6.506], [0.092, 0.835, 13.813], [5.653, 8.898, 12.348], [3.048, 8.036, 12.629], [0.265, 6.257, 5.386], [1.03, 7.616, 7.458], [5.348, 8.243, 6.011], [2.071, 10.156, 6.928], [5.714, 8.797, 8.583], [7.937, 3.423, 7.003], [9.955, 2.603, 10.189], [8.584, 0.428, 7.253], [3.2, 1.031, 10.428], [4.437, 3.896, 10.018], [1.898, 5.075, 10.562], [6.418, 3.913, 6.826], [10.377, 4.962, 6.293], [2.784, 7.264, 5.401], [4.398, 7.714, 10.379], [8.174, 9.194, 11.474], [8.5, 6.693, 11.786], [7.155, 10.427, 13.895], [0.256, 6.779, 8.624], [6.879, 3.112, 11.565], [1.328, 5.107, 12.047], [2.973, 2.084, 6.705], [9.612, 7.605, 9.512], [0.846, 8.879, 5.059], [3.69, 9.228, 15.577], [8.918, 4.305, 6.048], [10.058, 1.65, 15.109], [3.566, 0.322, 23.877], [10.185, 7.319, 22.414], [6.052, 2.07, 22.114], [8.498, 5.626, 19.816], [6.049, 5.569, 22.121], [1.266, 8.593, 14.617], [9.643, 0.567, 16.306], [7.388, 3.89, 20.02], [3.929, 1.777, 15.158], [10.183, 9.035, 18.29], [0.8, 9.068, 22.121], [9.914, 5.549, 18.328], [0.798, 5.57, 22.127], [0.69, 7.161, 18.499], [4.708, 9.071, 18.387], [2.272, 2.07, 23.506], [5.987, 0.298, 18.602], [8.814, 3.818, 23.882], [8.775, 2.075, 21.918], [7.399, 0.297, 20.096], [9.813, 2.258, 18.372], [3.528, 2.077, 21.922], [5.695, 3.796, 16.304], [10.185, 3.82, 22.41], [3.189, 1.957, 19.677], [4.685, 7.241, 20.243], [0.635, 3.844, 18.79], [8.43, 2.099, 19.843], [6.05, 9.069, 22.118], [9.927, 0.366, 20.148], [9.878, 3.874, 20.354], [3.526, 9.068, 21.925], [3.563, 3.819, 23.88], [8.772, 5.569, 21.925], [2.271, 5.568, 23.51], [3.376, 9.062, 19.868], [1.848, 2.338, 18.048], [8.696, 9.122, 19.788], [2.271, 9.068, 23.509], [0.42, 0.522, 18.078], [8.814, 0.322, 23.872], [8.812, 7.319, 23.884], [7.52, 9.068, 23.506], [9.947, 7.327, 20.262], [10.188, 0.32, 22.405], [6.373, 3.818, 23.931], [3.523, 5.569, 21.924], [7.522, 2.07, 23.502], [3.563, 7.319, 23.878], [4.938, 0.32, 22.407], [6.375, 0.321, 23.931], [1.123, 3.818, 23.937], [3.342, 5.521, 19.698], [7.52, 5.568, 23.508], [3.153, 5.291, 14.906], [6.036, 3.949, 18.371], [1.125, 0.32, 23.932], [1.122, 7.322, 23.941], [6.372, 7.32, 23.934], [9.594, 5.761, 14.001], [4.624, 0.36, 20.293], [2.111, 0.127, 19.49], [4.934, 3.819, 22.406], [8.774, 9.066, 21.923], [4.286, 1.47, 18.001], [4.627, 3.724, 19.908], [0.8, 2.071, 22.118], [4.935, 7.317, 22.408], [6.947, 2.098, 18.334], [6.005, 7.366, 18.454], [7.433, 7.412, 19.944], [2.131, 3.752, 20.164], [6.239, 7.509, 16.395], [7.368, 9.199, 18.14], [1.924, 5.347, 18.195], [7.487, 9.282, 15.901], [1.848, 10.454, 16.673], [2.666, 3.326, 15.939], [3.994, 0.379, 16.36], [3.529, 5.058, 10.676], [7.105, 5.498, 13.984], [1.277, 9.866, 12.836], [4.653, 5.707, 18.097], [1.704, 6.466, 13.609], [0.663, 2.789, 15.526], [1.824, 7.814, 17.013], [5.983, 0.258, 16.427], [6.208, 1.957, 14.85], [2.184, 7.384, 19.817], [5.309, 5.758, 15.47], [8.675, 4.083, 13.766], [8.638, 2.575, 14.79]]}, "structure_after_r2SCAN": {"cell_angstrom": [10.5, 10.5, 29.0], "elements": "Si Si O O Si O O Si O Si Si Si O O O O Si Si O O O O Si O O O O O Si O Si O O O O O Si O Si O Si O O O O O O O O O Si O Si Si Si Si O Si O O O O O Si Si O O O O O O Si O Hf O Hf O O O O O O O O O Hf O Hf Hf O O O O O O Hf Hf O Hf Hf O O O O O O Hf Hf O Hf Hf Hf O O Hf O Hf O O Hf O Hf O O Hf Hf O Hf O O O O O O Hf O O O O Hf O Hf O O O O O Eu O Eu Ga O O Eu O Eu O O O Eu O Eu Ga O", "tags": "01100001000110100010110101011010010101101011100000010111000111101101010122212111112121121221121211112112222111212221222222221211222111221122111111111111111111111111", "positions_angstrom": [[4.136, 7.156, 6.258], [7.11, 9.28, 12.568], [7.336, 1.91, 10.413], [8.192, 3.64, 8.576], [0.783, 10.255, 5.91], [3.46, 0.611, 8.942], [5.888, 6.121, 8.477], [4.093, 8.666, 11.637], [10.328, 5.417, 7.855], [1.398, 2.364, 6.404], [1.23, 7.497, 5.829], [8.187, 6.535, 13.134], [7.782, 8.067, 13.587], [1.045, 3.868, 5.98], [1.637, 3.782, 9.546], [9.166, 0.664, 8.775], [3.33, 0.616, 7.335], [4.938, 7.411, 8.873], [8.254, 3.846, 11.862], [4.761, 0.127, 6.795], [6.026, 2.662, 12.686], [-0.054, 8.408, 11.67], [5.347, 4.935, 7.454], [3.479, 10.266, 11.38], [4.253, 4.158, 8.364], [7.097, 5.601, 17.799], [7.31, 9.97, 7.011], [1.339, 6.389, 9.75], [9.122, 7.995, 10.868], [4.71, 5.647, 6.139], [8.59, 2.184, 9.446], [0.608, 2.029, 7.784], [0.932, 1.259, 5.274], [1.586, 1.285, 10.43], [3.703, 7.352, 7.817], [5.937, 4.115, 10.482], [5.804, 9.42, 7.079], [3.971, 2.463, 10.609], [1.946, 8.962, 15.554], [8.168, 1.87, 6.63], [0.836, 2.404, 9.419], [9.794, 10.191, 6.506], [-0.008, 1.046, 13.492], [5.551, 8.892, 12.326], [2.907, 8.039, 12.496], [0.265, 6.257, 5.386], [1.03, 7.616, 7.458], [5.348, 8.243, 6.011], [2.071, 10.156, 6.928], [5.714, 8.797, 8.583], [7.937, 3.423, 7.003], [9.951, 2.579, 10.187], [8.584, 0.428, 7.253], [3.222, 1.067, 10.412], [4.413, 3.936, 10.003], [1.861, 5.077, 10.546], [6.418, 3.913, 6.826], [10.377, 4.962, 6.293], [2.784, 7.264, 5.401], [4.372, 7.707, 10.358], [7.98, 9.178, 11.188], [8.397, 6.678, 11.536], [7.218, 10.481, 13.627], [0.256, 6.779, 8.624], [6.862, 3.148, 11.426], [1.23, 5.05, 11.998], [2.973, 2.084, 6.705], [9.525, 7.616, 9.321], [0.846, 8.879, 5.059], [3.527, 9.057, 15.182], [8.918, 4.305, 6.048], [10.003, 1.739, 14.86], [3.523, 0.324, 23.415], [10.143, 7.321, 21.951], [6.009, 2.072, 21.651], [8.45, 5.614, 19.37], [6.006, 5.571, 21.658], [0.98, 8.817, 14.268], [9.612, 0.558, 15.976], [7.335, 3.888, 19.597], [3.881, 1.582, 14.789], [10.082, 8.996, 17.836], [0.757, 9.07, 21.659], [9.836, 5.525, 17.86], [0.755, 5.572, 21.664], [0.599, 7.115, 18.016], [4.612, 9.102, 17.936], [2.23, 2.072, 23.043], [5.928, 0.315, 18.218], [8.771, 3.82, 23.42], [8.732, 2.077, 21.456], [7.373, 0.33, 19.676], [9.74, 2.245, 17.968], [3.485, 2.079, 21.459], [5.468, 3.797, 15.986], [10.142, 3.822, 21.948], [3.13, 1.949, 19.273], [4.624, 7.28, 19.816], [0.575, 3.822, 18.336], [8.359, 2.116, 19.405], [6.007, 9.071, 21.656], [9.892, 0.337, 19.709], [9.832, 3.89, 19.898], [3.483, 9.07, 21.462], [3.521, 3.821, 23.418], [8.729, 5.57, 21.463], [2.229, 5.57, 23.048], [3.32, 9.072, 19.438], [1.759, 2.25, 17.729], [8.646, 9.098, 19.371], [2.228, 9.07, 23.046], [0.373, 0.517, 17.765], [8.771, 0.324, 23.41], [8.77, 7.321, 23.421], [7.478, 9.07, 23.044], [9.912, 7.303, 19.808], [10.146, 0.322, 21.943], [6.33, 3.82, 23.469], [3.48, 5.57, 21.461], [7.48, 2.072, 23.04], [3.52, 7.32, 23.416], [4.895, 0.322, 21.945], [6.332, 0.323, 23.469], [1.08, 3.82, 23.475], [3.269, 5.54, 19.255], [7.478, 5.57, 23.046], [3.062, 5.268, 14.662], [5.957, 3.967, 17.996], [1.082, 0.322, 23.469], [1.08, 7.323, 23.479], [6.33, 7.322, 23.472], [9.542, 5.839, 13.795], [4.588, 0.356, 19.864], [2.058, 0.134, 19.168], [4.892, 3.821, 21.944], [8.732, 9.068, 21.461], [4.221, 1.479, 17.598], [4.57, 3.751, 19.503], [0.758, 2.073, 21.656], [4.892, 7.319, 21.945], [6.873, 2.114, 17.891], [5.967, 7.398, 18.062], [7.401, 7.388, 19.543], [2.079, 3.767, 19.712], [6.265, 7.559, 16.069], [7.268, 9.195, 17.843], [1.859, 5.332, 17.778], [7.712, 9.316, 15.616], [1.826, 10.333, 16.456], [2.749, 3.236, 15.638], [3.986, 0.17, 15.99], [3.492, 5.076, 10.677], [7.072, 5.497, 13.733], [1.118, 10.028, 12.446], [4.589, 5.748, 17.699], [1.516, 6.512, 13.559], [0.603, 2.843, 15.365], [1.555, 7.608, 16.359], [5.946, 0.137, 16.1], [6.189, 1.962, 14.674], [2.144, 7.425, 19.251], [5.192, 5.843, 15.134], [8.648, 4.135, 13.584], [8.584, 2.661, 14.646]]}, "run_times": ["melt and quench of 2 cells with the learned potential PET-MAD, 64 runs (164 atoms): 2,820 to 4,438 s each on 4 vCPUs (AMD EPYC, Intel Xeon).", "r²SCAN relaxation in VASP, 128 runs (164 atoms): 998 to 4,667 s each on 16 vCPUs (AMD EPYC, Intel Xeon).", "HSE06 single point in VASP, 4 runs (164 atoms): 1,735 to 1,908 s each on 16 vCPUs (AMD EPYC, Intel Xeon)."]}